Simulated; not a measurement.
{"formula": "Cu2MoS4", "space_group": "P-42m", "property": "point defect", "of": {"defect": "Mo vacancy"}, "method": {"name": "r²SCAN+rVV10 supercell at one k-point, searched from several starting structures in PBEsol, corrected for its size, and set against HSE06's band edges", "program": "VASP 6.6.1, with our DFT code for the band edges and the permittivity, and pydefect 0.10.1 for the correction"}, "notes": ["Charges from +2 to −6 were calculated, in a supercell of 56 atoms whose images lie 10.7 Å apart. There, at one mean-value k-point, away from Γ, VASP relaxed 52 defect structures with PBEsol, and then, with r²SCAN+rVV10, the best at each charge that the defect held. A relaxation stops, often at its first step in the second functional, once it is predicted to gain under 4 meV more in the first or 8 meV in the second, and that gain is counted. One that runs out of steps may have up to 50 meV left. The size correction (after Kumagai and Oba) uses a static permittivity of 5.0 to 7.7 by axis.", "At a charge of −4 or above, the vacancy's holes can bond the anions around it in many ways. So further starting structures brought those anions together, or moved one towards the empty site. The most promising new structures, if any, were also relaxed in r²SCAN+rVV10, and count where it finds them clearly lower. A still lower one isn't ruled out.", "The remaining notes are on the crystal's structure and ground state.", "r²SCAN+rVV10 puts Cu's and Ag's filled d levels too high, so such a compound's gap is typically 0.6 to 1.1 eV too narrow, and can close."], "caution": "Some of these results are doubtful; see the notes after them.", "values": {"host_band_gap_eV": 1.83, "stable_charges": [1, 0, -1], "transition_levels": [{"charges": "+1/0", "above_valence_band_eV": 0.3, "below_conduction_band_eV": 1.53}, {"charges": "0/-1", "above_valence_band_eV": 1.66, "below_conduction_band_eV": 0.17}], "formation_energy_with_fermi_level_at_valence_band_top_eV": {"+1": 1.65, "0": 1.95, "-1": 3.61, "-2": 5.83}, "formation_energy_with_fermi_level_in_mid_gap_eV": 1.95, "growth_for_these_energies": {"favours_the_defect": "most", "chemical_potentials_from_elements_at_0_K_eV": {"Mo": -2.85}, "in_equilibrium_with": ["the phases into which the crystal would decompose, in its place", "solid MoS₂ from the Materials Project", "solid CuS from our own calculations", "solid CuS₂ from the Materials Project"]}, "opposite_growth": {"chemical_potentials_from_elements_at_0_K_eV": {"Mo": -2.15}, "in_equilibrium_with": ["the phases into which the crystal would decompose, in its place", "solid MoS₂ from the Materials Project", "solid CuS from our own calculations", "solid Cu₃S₂ (structure by analogy)"], "adds_to_formation_energy_eV": 0.7}, "unpaired_electrons": {"+1": 1, "0": 0, "-1": 1}, "capture_of_a_carrier": {"charge_before": 1, "captures": "electron", "zero_phonon_line_eV": 1.53, "relaxation_energy_eV": 0.05, "mean_phonon_energy_meV": null, "huang_rhys_factor": null, "classical_barrier_to_nonradiative_capture_eV": null, "emission_peak_if_radiative_eV": 1.48, "emission_width_at_300_K_eV": 0.12}}, "structure": {"cell": {"a": 5.36, "c": 5.166}, "sites": [["Cu", "2e", 0.5, 0, 0], ["Mo", "1a", 0, 0, 0], ["S", "4n", 0.2404, 0.2404, 0.2494]], "relaxed_in": "r²SCAN+rVV10", "starting_structure": "a calculated one from the Alexandria database"}, "ground_state": {"method": "r²SCAN+rVV10", "program": "our DFT code", "energy_above_hull_meV_per_atom": 75, "magnetic_order": "none"}, "notes_on_the_results": {"notes": ["Aligned by the mean electrostatic potential, HSE06's valence-band top lies 0.49 eV below r²SCAN+rVV10's, and its conduction-band bottom 0.18 eV above r²SCAN+rVV10's, whose gap is 1.16 eV with the supercell's settings. Unless it is said below, a deep level stays put while those edges move, so its depth changes by that edge's shift.", "At a charge of −1, with one unpaired electron and 69% of the atoms' spin on one S and two Cu, one S atom nearby moves 2.3 Å, into the empty site, and then has 2 S at 2.07 Å. At a charge of 0, one S atom nearby moves 2.2 Å, into the empty site, and then has 3 S at 2.08 Å. At a charge of +1, with one unpaired electron and 52% of the atoms' spin on three Cu and three S, one S atom nearby moves 2.2 Å, into the empty site, and then has 3 S at 2.08 Å.", "At a charge of −2 it or the atoms near it can rearrange, but the best such structure that was found misses being stable by 0.39 eV where it comes nearest: its 4 nearest S (at first 2.23 Å away) move about 0.4 Å inwards, and its 4 nearest Cu (at first 2.68 Å away) move about 0.2 Å inwards, and 4 atoms have between them formed 2 S–S bonds of 2.13 Å.", "These energies put the crystal 75 meV per atom above its competing phases of other formulas, so it is taken as level with them, which narrows the chemical potentials' range or fixes them.", "At a charge of +1 the defect can capture an electron from the conduction-band bottom, which frees 1.53 eV. The atoms then move, by 1.2 amu^½ Å in mass-weighted distance, and give 0.05 eV to phonons, so the emission peaks at 1.48 eV. They relax too little within the cell for the phonons' energy to be told from noise, but by a classical estimate the band is 0.12 eV wide at half its height at 300 K. As it came, that energy is 25 meV, for a Huang–Rhys factor of 2.2, which is only for information. The two states' parabolas cross 10.1 eV up, which is the classical barrier to capture without light. Any error in HSE06's gap passes into these energies. With so little relaxation the barrier can't be told from noise either. In our tests in GaN, this method's emission peaks were 0.15 to 0.9 eV too low.", "These numbers aren't settled, and are only for information. With the Fermi level at the valence-band top, the formation energy came out at 2.33 eV at a charge of +2.", "With the Fermi level at the valence-band top, the formation energy is 8.50 eV at a charge of −3 and 11.47 eV at −4. By these runs those charges are never stable, and in a larger cell the defect may not keep them.", "No growth is in equilibrium with so unstable a crystal. Its own atoms' chemical potentials are on average 0.08 eV higher than those that are used, and one element's may be many times that, which would shift the formation energies, but not the levels.", "The level (+1/0) lies inside r²SCAN's own valence band, and would leave the gap if it moved with that edge to HSE06's. The level (0/−1) lies inside r²SCAN's own conduction band, and would leave the gap if it moved with that edge to HSE06's. At a charge of 0 and +1 it has in effect become S on Mo's site beside a vacancy of S. No barrier to that change was calculated, so a plain vacancy may persist, with other levels. Only the nearest neighbours are listed, so longer bonds may be left out.", "The remaining notes are on the crystal's structure and ground state.", "Another structure of this formula, one built by analogy with a form of Cu₂WS₄, in space group I-42m, lies 7 meV per atom below the crystal."], "on_the_method": {"known_error": "This sort of defect wasn't checked systematically, but donors' levels deeper than 0.1 eV were 0.4 eV from measured ones on average, and anion vacancies' 0.6 eV; formation energies were 0.5 eV off for Schottky and Frenkel pairs, nearly all in halides, and a like calculation of neutral oxygen vacancies was 0.8 eV off."}}, "run_times": {"this_property": ["Our DFT code, r²SCAN single point, 2 runs (7 atoms): 6 s (54 k-points) and 12 s (250 k-points) on 4 vCPUs (AMD EPYC).", "Our DFT code, r²SCAN single point with band energies, 2 runs (7 atoms, 54 k-points): 8 s (bands at 62 k-points) and 10 s (bands at 24 k-points) on 4 vCPUs (AMD EPYC).", "Our DFT code, HSE06 single point with band energies (7 atoms, 108 k-points, bands at 7 k-points): 61 s on 16 vCPUs (AMD EPYC).", "Our DFT code, r²SCAN single point with band energies (7 atoms, 128 k-points, bands at 4 k-points): 7 s on 4 vCPUs (Intel Xeon).", "Our DFT code, r²SCAN DFPT Γ-point phonons, permittivity and Born charges with their ground state (7 atoms, 96 k-points, further k-points of its own for the field's response): 15 s on 16 vCPUs (AMD EPYC).", "pydefect, finite-size charge corrections, 58 runs: 2 to 4 s each on 4 vCPUs (AMD EPYC), summing to 2.7 min.", "Its runs, timed or not, include those on the perfect crystal, and any on an element, but not those behind its hull of competing phases."]}}